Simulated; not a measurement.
{"formula": "SrAlF5", "space_group": "P2_1/c", "property": "point defect", "of": {"defect": "interstitial F"}, "method": {"name": "HSE06 supercell at one k-point, with the atoms held where r²SCAN left them after a search in PBEsol, and corrected for its size", "program": "VASP 6.6.1, with our DFT code for the band gap and the permittivities, and pydefect 0.10.1 for the correction"}, "notes": ["Charges from +1 to −1 were calculated, in a supercell of 112 atoms whose images lie 11.6 Å apart. There, at one mean-value k-point, away from Γ, VASP relaxed nine defect structures with PBEsol, and then, with r²SCAN, the best at each charge that the defect held. A relaxation stops, often at its first step in the second functional, once it is predicted to gain under 4 meV more in the first or 8 meV in the second, and that gain is counted. One that runs out of steps may have up to 50 meV left. The size correction (after Kumagai and Oba) uses a static permittivity of 6.6 to 7.2 by axis.", "Each charge's spin was chosen at a k-point that splits degenerate levels, and in PBEsol unless another came close there, so a higher one may be the true one. Only its likeliest places were calculated, so a lower one may have been missed. Only the nearest neighbours are listed, so longer bonds may be left out.", "The remaining notes are on the crystal's structure and ground state.", "The gap of a halide in r²SCAN is typically 25 to 35% too narrow, by our tests."], "caution": "Some of these results are doubtful; see the notes after them.", "values": {"host_band_gap_eV": 9.82, "stable_charges": [1, 0, -1], "transition_levels": [{"charges": "+1/0", "above_valence_band_eV": 0.4, "below_conduction_band_eV": 9.42}, {"charges": "0/-1", "above_valence_band_eV": 2.93, "below_conduction_band_eV": 6.89}]}, "structure": {"cell": {"a": 8.93, "b": 7.446, "c": 13.425, "beta": 127.51}, "sites": [["Sr", "4e", 0.1752, 0.2183, 0.3595], ["Sr", "4e", 0.2642, 0.7202, 0.5395], ["Al", "4e", 0.2961, 0.206, 0.6641], ["Al", "4e", 0.3052, 0.6962, 0.3133], ["F", "4e", 0.0747, 0.2142, 0.6367], ["F", "4e", 0.1179, 0.7303, 0.1507], ["F", "4e", 0.1517, 0.5616, 0.3314], ["F", "4e", 0.2226, 0.611, 0.8489], ["F", "4e", 0.2295, 0.0511, 0.5428], ["F", "4e", 0.2392, 0.1111, 0.0604], ["F", "4e", 0.3704, 0.0122, 0.7757], ["F", "4e", 0.3978, 0.1628, 0.3023], ["F", "4e", 0.458, 0.6901, 0.7865], ["F", "4e", 0.4906, 0.6811, 0.4766]], "relaxed_in": "r²SCAN", "starting_structure": "a measured one from the Crystallography Open Database"}, "ground_state": {"method": "r²SCAN", "program": "our DFT code", "energy_above_hull_meV_per_atom": 0, "magnetic_order": "none"}, "notes_on_the_results": {"notes": ["VASP then ran HSE06 on three of the defect's structures and on the perfect cell, with the atoms held. Those are the states that were stable in r²SCAN or might become so, and the hybrid hasn't tested any other charge. The valence-band top is the perfect cell's highest level, moved by r²SCAN's step from its k-point to the true top, and the gap of 9.8 eV is HSE06's by our DFT code.", "As the Fermi level rises through the gap, the defect's charge goes from +1 to 0, then −1. (+1/0) lies 0.40 eV above the valence-band top and 9.42 eV below the conduction-band bottom. (0/−1) lies 2.93 eV above the valence-band top and 6.89 eV below the conduction-band bottom.", "Counting from the valence-band top, the study from r²SCAN's energies, in the same gap, has (+1/0) at 0.78 eV; (0/−1) at 3.02 eV.", "At a charge of −1, it has 3 Sr at 2.41 to 2.75 Å and 8 F at 2.50 to 2.89 Å. At a charge of 0, with one unpaired electron and 76% of the atoms' spin on one F, it has 4 F at 2.11 to 2.56 Å. At a charge of +1, it has 2 F at 1.69 to 1.78 Å.", "At a charge of +1, HSE06 leaves a force of 1.4 eV/Å, net of any in the perfect cell, on an atom, so that state might gain up to some tenths of an eV by relaxing.", "In the study in r²SCAN, the last hole at a charge of +1 is bound hardly more deeply, if at all, than one that traps itself in the perfect crystal, which gains 1.99 eV with its self-interaction avoided. So it may belong or pass to the host, and that charge may not be stable. HSE06 often makes so wide a gap too narrow, by a few tenths of an eV or, in the widest, by over 2 eV, so levels may lie further from one edge or both than is given, and one just inside the true gap may be missed."], "on_the_method": {"known_error": "This sort of defect wasn't checked systematically, but donors' levels deeper than 0.1 eV were 0.3 eV from measured ones on average, and anion vacancies' 0.5 eV."}}, "run_times": {"this_property": ["Our DFT code, r²SCAN single point (56 atoms, 18 k-points): 13 s on 16 vCPUs (Intel Xeon).", "Our DFT code, HSE06 single point with band energies (56 atoms, 8 k-points, bands at 2 k-points): 1.7 min on 32 vCPUs (AMD EPYC).", "Our DFT code, r²SCAN single point with band energies (56 atoms, 36 k-points, bands at 4 k-points): 33 s on 16 vCPUs (Intel Xeon).", "Our DFT code, r²SCAN DFPT Γ-point phonons, permittivity and Born charges with their ground state (56 atoms, 18 k-points, further k-points of its own for the field's response): 5.7 min on 16 vCPUs (Intel Xeon).", "pydefect, finite-size charge corrections, 11 runs: 2 to 4 s each on 4 vCPUs, summing to 24 s.", "Its runs, timed or not, include those on the perfect crystal, and the semilocal search for the defect's structures."]}}